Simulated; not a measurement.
{"formula": "LaNiO3", "space_group": "Pnma", "property": "magnetic moments under pressure", "method": {"name": "r²SCAN+U (U = 2.4 eV on Ni), from cells of slightly less and more volume with the shape and atoms relaxed, at 0 K", "program": "dft", "known_error": "In our tests of r²SCAN on three strongly magnetic metals, the net moment's fall with pressure was within 12% of the measured one in two of them, but three times too small in YFe₂, and in 29 crystals whose d ln m/d ln V was 1 or more, another meta-GGA found no magnetic order in half, and typically differed by a factor of two in the rest."}, "notes": ["The remaining notes are on the crystal's structure and ground state.", "r²SCAN+U can choose the wrong magnetic order, or give one to a crystal that really has none."], "caution": "Some of these results are doubtful; see the notes after them.", "structure": {"cell": {"a": 5.403, "b": 7.67, "c": 5.496}, "sites": [["La", "4c", 0.0086, 0.25, 0.4968], ["Ni", "4a", 0, 0, 0], ["O", "4c", 0.498, 0.25, 0.5625], ["O", "8d", 0.2401, 0.5338, 0.7404]], "relaxed_in": "r²SCAN+U (U = 2.4 eV on Ni)", "starting_structure": "a calculated one from the Alexandria database"}, "values": {"log_moment_slope_with_log_volume": 1.39, "hydrostatic_bulk_modulus_GPa": 165}, "measured": ["Measured on LaNiO3 (R-3c): bulk modulus 188 GPa (powder, room-temperature measurement)."], "ground_state": {"method": "r²SCAN+U", "program": "dft", "energy_above_hull_meV_per_atom": 0, "magnetic_order": "ferromagnetic"}, "notes_on_the_results": {"notes": ["With 2% less and more volume (steps of 0.02 in ln V), and the shape and atoms relaxed, in the same magnetic order, the pressure changes by +3.52 and −3.06 GPa, which is a bulk modulus of 165 GPa. Each 1% of volume changes a by 0.35%, b by 0.39% and c by 0.26%.", "The integral of the spin density's size, which is 0.31 μB per atom, changes by −2.71% when squeezed and by +2.84% when stretched, so d ln m/d ln V is 1.39. The net moment doesn't change.", "Its elastic constants didn't settle whether the structure is mechanically stable, and these results are for it with its symmetry kept.", "The remaining notes are on the crystal's structure and ground state.", "The crystal comes out as a metal with its U, which suits insulators: a U favours moments, and an order of charges or orbitals that would open a gap can be missed."]}, "run_times": {"this_property": ["r²SCAN+U relaxation in a fixed cell, 8 runs (20 atoms, 392 k-points, spin-polarised): from 46 s (2 steps) to 1.7 min (5 steps) on 16 vCPUs (AMD EPYC), summing to 9.8 min."]}}